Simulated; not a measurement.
{"formula": "Mg3Pd2Au2", "space_group": "C2/m", "property": "plasma frequency and Fermi velocity", "method": {"name": "r²SCAN", "program": "The DFT code and BoltzTraP2 26.3.1", "known_error": "In our tests on 28 metals, its plasma frequencies missed the measured ones by 13% in the median and were mostly too high, most of all in the magnets Fe and FeSn, at 1.7 and 2.6 times the measured."}, "notes": ["BoltzTraP2 interpolated the bands from 1326 irreducible k-points. The sums over the Fermi surface are at 300 K, without spin–orbit coupling. The plasma frequency is Drude's, unscreened. All electrons are taken to have one mean free path λ, which isn't calculated. Correlations that make electrons heavier are left out."], "structure": {"cell": {"a": 8.644, "b": 4.133, "c": 6.635, "beta": 102.33}, "sites": [["Mg", "2a", 0, 0, 0], ["Mg", "4i", 0.4141, 0, 0.2951], ["Pd", "4i", 0.1343, 0, 0.416], ["Au", "4i", 0.2927, 0, 0.8541]], "relaxed_in": "r²SCAN", "starting_structure": "a calculated one from the Alexandria database"}, "values": {"plasma_frequency_eV": 6.56, "rms_fermi_velocity_1e5_m_per_s": 9.41, "resistivity_times_mean_free_path_1e-16_ohm_m2": 11.1, "lowest_plasma_frequency_eV": 6.52, "highest_plasma_frequency_eV": 6.58, "resistivity_times_mean_free_path_along_best_axis_1e-16_ohm_m2": 11.0, "resistivity_times_mean_free_path_along_worst_axis_1e-16_ohm_m2": 11.5}, "ground_state": {"method": "r²SCAN", "program": "dft", "energy_above_hull_meV_per_atom": 64, "magnetic_order": "none"}, "notes_on_the_results": {"notes": ["The plasma frequency is 6.58 eV along b, 6.57 at 19° from c and 6.52 at 19° from the normal to the bc plane, with a root mean square of 6.56. On their own k-mesh, these sums have 0.31 states per eV and atom at the Fermi level.", "The resistivity times λ is 11.5 × 10⁻¹⁶ Ω m² at 8° from [101] and 11.0 across that direction, with a harmonic mean of 11.1."]}, "run_times": {"this_property": ["r²SCAN single point with band energies, 5 runs (7 atoms, 400 k-points): from 8 s (bands at 205 k-points) to 16 s (bands at 1,326 k-points) on 16 vCPUs (AMD EPYC), summing to 58 s.", "BoltzTraP2, band interpolation and Boltzmann transport, 3 runs (7 atoms, 4 bands): from 11 s (205 irreducible k-points) to 14 s (1,326 irreducible k-points) on 4 vCPUs (Intel Xeon), summing to 36 s.", "Together these used 18 vCPU-minutes."]}}